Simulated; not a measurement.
{"material": "amorphous SiO₂/largely crystalline HfO₂ with an oxide layer of 75% W and 25% Y", "family": "dipole layers between amorphous silica and largely crystalline hafnia", "design": {"dopant": "Y", "codopant": "W", "share": 75}, "added_cations_1e14_per_cm2": {"W": 5.44, "Y": 1.81}, "method": "Learned potentials made this structure. NEP89 quenched the two films, and PET-MAD relaxed them, and then, with every mass set to 25 u, melted the middle of the stack at 5000 K, held it at 3200 K for 4.5 ps, cooled it to 1400 K in 9 ps and then to 100 K, and relaxed it. r²SCAN at 500 eV (PAW, Γ point, dipole correction) then relaxed it for up to 12 steps, towards 0.12 eV/Å. Atoms tagged 0 stayed where the potentials put them, and those tagged 2 moved as one body. The undoped stacks' and crystalline oxides' values were calculated beforehand in the DFT code, with the same PAW files. A threshold shift is the vacuum step of a blank, which is the same stack with a layer of HfO₂, less this stack's.", "check_against_measurements": "This method missed its check: for six elements, differences between mean shifts were 0.32 V off, where 0.25 was allowed and predicting no change gives 0.44. That supports a large change's direction, and not its size. The other quantities are unchecked. No measured shift was compared for W. Measured with Y alone, in other stacks: −0.14 V for 0.1 nm of its oxide, and −0.22 V for 0.7 nm (Zheng et al., IEEE Transactions on Electron Devices, 2022).", "limits": "There is no silicon channel, gate metal or fixed charge, and the layer was put at the interface by hand. The potentials have no explicit long-range electrostatics. PET-MAD's energies favour large dipoles more than r²SCAN's do, so it probably exaggerates differences between layers. The slab's free faces can set its gap. The melt's height is fixed by an assumed volume for each oxide, which the added thickness mostly repeats.", "note": "This is one small glass. Its step scatters from glass to glass by 0.6 to 1.2 V, depending on the layer, so only the mean of many is a prediction. A state's shares are as the DFT code divides it among the atoms, and another division would give other shares.", "zero_of_the_shifts": "The blank only adds HfO₂ to HfO₂, which should shift nothing, yet its vacuum step lies 0.26 ± 0.05 V from that of the stack with no layer, for an unknown cause. So the zero of these shifts is unsure by about that much, and those from the blank were mostly more negative than the measured ones. This layer's mean shift is negative from the blank and positive from the stack with no layer, so the calculation doesn't show which way it moves a threshold.", "threshold_shift_of_all_cells_V": {"mean": -0.235, "standard_error": 0.076, "cells": 127, "mean_from_the_stack_with_no_layer": 0.027}, "r2SCAN": {"vacuum_step_hafnia_less_silica_eV": -1.906, "slab_gap_eV": 3.128, "highest_filled_state_shares": {"O": 0.95, "Si": 0.0, "Hf": 0.02, "W": 0.02, "Y": 0.0}, "lowest_empty_state_shares": {"O": 0.37, "Si": 0.0, "Hf": 0.03, "W": 0.6, "Y": 0.0}, "threshold_shift_V": 0.084, "largest_force_left_eV_per_angstrom": 0.092, "dopants": {"W": {"effective_coordination_number": 4.36, "oxygen_bond_angstrom": 1.833, "share_of_its_oxygens_on_Si": 0.04, "share_of_its_oxygens_on_Hf": 0.43}, "Y": {"effective_coordination_number": 6.27, "oxygen_bond_angstrom": 2.275, "share_of_its_oxygens_on_Si": 0.0, "share_of_its_oxygens_on_Hf": 0.86}}, "Si_O_Si_bridges": 47, "oxygens_on_one_Si": 2, "O_O_bonds": 0}, "structure_from_the_learned_potentials": {"cell_angstrom": [10.5, 10.5, 30.0], "elements": "O O Si O O O O O O Si Si Si Si O O Si O Si O O O Si Si O O Si O O Si O O O O Si O Si Si O O Si O O O O O O O O Si O O O Si O O O O Si Si Si Si O Si Si O O O O O Si O O Hf O O Hf O Hf Hf O O O Hf Hf O O Hf O Hf O Hf O O O Hf O Hf O O O O O Hf O O O O O O O O O O O O O O O O Hf O O Hf Hf O O O Hf O O Hf Hf O O O Hf O O Hf Hf O Hf Hf Hf O W W O O O O O O O O W O Y O O W O O O O Y W W O O O O O", "tags": "11001001010010001110111011101010100111100110100101100101011000010011101021212121212121112222221211111221222211121111211111121122221122221221212211111111111111111111111111111", "positions_angstrom": [[10.014, 10.145, 16.827], [4.374, 8.551, 9.69], [0.344, 5.976, 6.006], [9.718, 9.804, 5.195], [5.903, 3.286, 10.39], [4.152, 6.838, 7.693], [7.251, 0.693, 5.079], [9.595, 4.573, 11.46], [0.529, 8.757, 7.314], [6.872, 10.181, 11.118], [0.458, 9.596, 8.686], [3.5, 6.407, 6.266], [5.591, 5.952, 11.438], [6.832, 5.11, 6.556], [0.654, 3.058, 7.738], [5.507, 4.121, 6.425], [6.887, 10.328, 9.533], [9.428, 8.63, 11.042], [9.428, 7.032, 11.1], [6.113, 8.684, 7.699], [2.137, 2.304, 9.807], [5.978, 4.394, 9.194], [8.75, 5.844, 11.951], [4.323, 5.068, 5.809], [0.202, 9.168, 11.913], [1.671, 9.565, 11.35], [4.721, 4.84, 12.22], [5.189, 3.599, 7.933], [0.72, 2.097, 9.033], [5.562, 2.706, 5.553], [7.173, 5.737, 11.655], [8.28, 10.356, 7.282], [7.312, 1.082, 11.673], [6.818, 10.139, 7.966], [4.544, 0.043, 5.163], [2.311, 2.119, 11.428], [5.177, 3.329, 11.866], [5.375, 9.894, 11.678], [9.619, 9.162, 9.513], [5.759, 1.071, 5.716], [3.595, 9.379, 7.313], [5.137, 7.384, 11.94], [7.493, 5.061, 8.896], [9.48, 6.137, 6.936], [3.828, 2.429, 11.882], [8.721, 3.647, 7.287], [3.735, 7.748, 5.304], [1.662, 9.308, 9.739], [0.486, 8.895, 5.679], [10.063, 2.32, 10.176], [0.113, 6.913, 17.286], [1.92, 6.02, 6.484], [4.563, 8.34, 8.117], [9.032, 2.454, 12.755], [1.916, 9.595, 5.235], [5.254, 5.706, 9.855], [0.292, 7.362, 5.11], [4.413, 8.646, 11.293], [7.514, 1.921, 13.015], [8.717, 0.44, 5.811], [3.476, 9.358, 5.685], [0.119, 4.393, 5.528], [10.071, 3.192, 6.522], [10.064, 3.053, 11.657], [9.642, 1.796, 5.809], [0.574, 0.648, 8.31], [2.928, 8.724, 11.917], [1.979, 0.582, 11.766], [6.333, 3.03, 12.957], [8.234, 5.179, 7.424], [7.972, 9.084, 11.583], [5.866, 0.78, 7.312], [6.718, 5.868, 23.394], [8.561, 8.262, 15.132], [4.969, 6.982, 23.103], [9.887, 1.575, 19.642], [6.717, 4.495, 24.866], [4.855, 4.39, 20.768], [1.47, 3.205, 24.494], [8.415, 0.208, 19.183], [3.22, 4.496, 24.865], [6.762, 5.267, 21.128], [8.469, 8.455, 24.49], [6.744, 1.524, 18.787], [1.472, 9.71, 22.907], [1.129, 2.993, 12.146], [8.615, 4.372, 20.793], [10.219, 0.387, 21.256], [3.218, 5.868, 23.392], [3.218, 9.745, 24.866], [10.219, 0.622, 23.39], [10.219, 4.498, 24.867], [3.219, 2.055, 24.921], [6.719, 7.304, 24.919], [5.685, 0.781, 15.645], [1.47, 4.459, 22.91], [10.304, 6.973, 19.395], [7.286, 7.178, 16.915], [3.086, 3.233, 20.743], [6.322, 6.495, 14.462], [3.188, 5.738, 21.276], [8.467, 4.46, 22.911], [8.469, 3.204, 24.494], [10.256, 5.703, 21.249], [10.219, 2.056, 24.918], [3.218, 7.304, 24.917], [4.969, 1.733, 23.104], [10.219, 7.307, 24.918], [5.366, 1.9, 17.272], [3.08, 3.155, 17.832], [4.373, 2.281, 15.061], [8.467, 9.709, 22.906], [1.522, 5.653, 19.234], [10.188, 8.39, 20.915], [2.87, 7.041, 17.03], [5.5, 2.822, 19.786], [8.468, 6.984, 23.103], [8.732, 5.51, 19.164], [6.613, 8.223, 20.542], [1.488, 9.572, 20.748], [3.314, 8.353, 20.901], [10.468, 2.096, 17.733], [8.35, 9.01, 17.017], [6.718, 0.619, 23.394], [5.419, 4.563, 16.751], [6.945, 10.371, 16.984], [10.218, 9.748, 24.86], [1.47, 8.455, 24.49], [4.968, 9.706, 22.909], [1.47, 1.736, 23.103], [8.34, 9.389, 20.749], [1.535, 4.435, 20.843], [4.97, 4.457, 22.908], [6.72, 2.054, 24.92], [6.72, 9.746, 24.865], [4.969, 8.452, 24.492], [8.111, 2.601, 20.056], [8.469, 1.735, 23.102], [3.218, 0.619, 23.394], [3.139, 6.951, 19.468], [1.468, 6.984, 23.102], [5.057, 9.522, 20.828], [10.218, 5.87, 23.394], [4.97, 3.204, 24.492], [3.188, 0.347, 21.204], [4.069, 3.56, 16.378], [9.329, 3.336, 16.543], [3.089, 0.077, 17.646], [0.973, 6.563, 14.73], [9.464, 2.343, 15.197], [8.646, 8.177, 18.899], [8.409, 4.876, 15.926], [7.149, 1.084, 14.357], [6.774, 0.211, 21.348], [1.23, 0.54, 19.16], [1.124, 0.421, 17.092], [4.79, 5.748, 19.282], [6.807, 6.612, 18.948], [4.6, 9.42, 15.663], [1.548, 1.415, 15.788], [1.344, 5.984, 16.268], [8.862, 6.079, 13.56], [0.432, 4.394, 16.566], [1.5, 8.262, 19.16], [2.864, 4.791, 15.736], [3.574, 1.62, 19.323], [3.451, 8.887, 16.925], [7.88, 6.54, 15.12], [4.4, 8.358, 18.433], [5.249, 0.205, 19.291], [10.48, 3.216, 20.612], [1.743, 9.205, 16.272], [7.931, 2.678, 17.481]]}, "structure_after_r2SCAN": {"cell_angstrom": [10.5, 10.5, 30.0], "elements": "O O Si O O O O O O Si Si Si Si O O Si O Si O O O Si Si O O Si O O Si O O O O Si O Si Si O O Si O O O O O O O O Si O O O Si O O O O Si Si Si Si O Si Si O O O O O Si O O Hf O O Hf O Hf Hf O O O Hf Hf O O Hf O Hf O Hf O O O Hf O Hf O O O O O Hf O O O O O O O O O O O O O O O O Hf O O Hf Hf O O O Hf O O Hf Hf O O O Hf O O Hf Hf O Hf Hf Hf O W W O O O O O O O O W O Y O O W O O O O Y W W O O O O O", "tags": "11001001010010001110111011101010100111100110100101100101011000010011101021212121212121112222221211111221222211121111211111121122221122221221212211111111111111111111111111111", "positions_angstrom": [[10.944, 9.984, 16.943], [4.408, 8.52, 9.702], [0.344, 5.976, 6.006], [9.718, 9.804, 5.195], [6.03, 3.226, 10.379], [4.152, 6.838, 7.693], [7.251, 0.693, 5.079], [9.634, 4.529, 11.313], [0.529, 8.757, 7.314], [6.962, 10.074, 11.11], [0.458, 9.596, 8.686], [3.5, 6.407, 6.266], [5.703, 5.912, 11.5], [6.832, 5.11, 6.556], [0.654, 3.058, 7.738], [5.507, 4.121, 6.425], [6.902, 10.34, 9.538], [9.489, 8.581, 11.006], [9.619, 6.988, 11.036], [6.113, 8.684, 7.699], [2.221, 2.289, 9.745], [6.014, 4.36, 9.201], [8.906, 5.828, 11.892], [4.323, 5.068, 5.809], [0.22, 9.194, 11.893], [1.703, 9.581, 11.338], [4.976, 4.733, 12.329], [5.189, 3.599, 7.933], [0.781, 2.085, 9.013], [5.562, 2.706, 5.553], [7.304, 5.826, 11.722], [8.28, 10.356, 7.282], [7.635, 0.849, 11.745], [6.818, 10.139, 7.966], [4.544, 0.043, 5.163], [2.402, 2.125, 11.368], [5.324, 3.222, 11.863], [5.466, 9.831, 11.69], [9.62, 9.161, 9.496], [5.759, 1.071, 5.716], [3.595, 9.379, 7.313], [5.113, 7.31, 11.976], [7.506, 5.07, 8.896], [9.48, 6.137, 6.936], [3.923, 2.406, 11.826], [8.721, 3.647, 7.287], [3.735, 7.748, 5.304], [1.67, 9.302, 9.731], [0.486, 8.895, 5.679], [10.153, 2.26, 10.185], [1.054, 6.841, 17.439], [1.92, 6.02, 6.484], [4.563, 8.34, 8.117], [9.205, 2.496, 12.771], [1.916, 9.595, 5.235], [5.301, 5.636, 9.935], [0.292, 7.362, 5.11], [4.457, 8.609, 11.308], [7.763, 1.809, 13.009], [8.717, 0.44, 5.811], [3.476, 9.358, 5.685], [0.119, 4.393, 5.528], [10.071, 3.192, 6.522], [10.189, 3.06, 11.617], [9.642, 1.796, 5.809], [0.574, 0.648, 8.31], [2.967, 8.751, 11.912], [2.004, 0.607, 11.729], [6.452, 2.753, 12.916], [8.234, 5.179, 7.424], [7.973, 8.866, 11.497], [5.866, 0.78, 7.312], [7.758, 5.754, 23.534], [9.346, 8.12, 15.2], [6.009, 6.868, 23.243], [10.897, 1.493, 19.749], [7.756, 4.381, 25.006], [5.876, 4.281, 20.904], [2.51, 3.091, 24.634], [9.404, 0.148, 19.329], [4.26, 4.382, 25.005], [7.79, 5.157, 21.269], [9.509, 8.341, 24.63], [7.734, 1.442, 18.883], [2.511, 9.596, 23.048], [1.26, 3.061, 12.074], [9.657, 4.283, 20.923], [11.241, 0.298, 21.382], [4.258, 5.754, 23.532], [4.258, 9.631, 25.006], [11.259, 0.508, 23.53], [11.259, 4.384, 25.007], [4.259, 1.941, 25.061], [7.759, 7.191, 25.059], [6.459, 0.605, 15.878], [2.51, 4.345, 23.05], [11.304, 6.896, 19.528], [8.258, 7.016, 17.092], [4.113, 3.13, 20.866], [6.958, 6.466, 14.795], [4.206, 5.633, 21.418], [9.507, 4.346, 23.052], [9.509, 3.09, 24.634], [11.288, 5.605, 21.398], [11.259, 1.942, 25.058], [4.258, 7.19, 25.057], [6.009, 1.619, 23.244], [11.259, 7.194, 25.058], [6.211, 1.783, 17.483], [3.918, 3.042, 18.013], [5.113, 2.061, 15.278], [9.507, 9.595, 23.046], [2.522, 5.568, 19.384], [11.21, 8.304, 21.043], [3.767, 6.879, 17.099], [6.522, 2.718, 19.935], [9.508, 6.87, 23.243], [9.753, 5.442, 19.323], [7.626, 8.141, 20.716], [2.505, 9.489, 20.871], [4.338, 8.248, 21.034], [11.337, 1.928, 17.791], [9.282, 8.865, 17.094], [7.758, 0.505, 23.534], [6.244, 4.391, 16.798], [7.881, 10.236, 17.092], [11.258, 9.634, 25.0], [2.51, 8.341, 24.63], [6.008, 9.592, 23.049], [2.51, 1.622, 23.243], [9.356, 9.32, 20.873], [2.559, 4.324, 20.977], [6.01, 4.343, 23.048], [7.76, 1.941, 25.06], [7.759, 9.632, 25.005], [6.009, 8.338, 24.633], [9.142, 2.585, 20.039], [9.508, 1.622, 23.243], [4.258, 0.505, 23.534], [4.149, 6.837, 19.613], [2.508, 6.871, 23.242], [6.07, 9.435, 20.979], [11.258, 5.756, 23.534], [6.01, 3.09, 24.632], [4.214, 0.246, 21.329], [4.871, 3.396, 16.518], [10.196, 3.215, 16.533], [4.036, -0.054, 17.723], [1.734, 6.354, 14.864], [10.432, 2.301, 15.14], [9.632, 8.109, 19.037], [9.271, 4.754, 15.915], [7.676, 1.052, 14.433], [7.802, 0.128, 21.493], [2.222, 0.462, 19.267], [2.045, 0.301, 17.204], [5.807, 5.645, 19.425], [7.825, 6.537, 19.147], [5.488, 9.221, 15.758], [2.462, 1.278, 15.889], [2.203, 5.839, 16.397], [9.238, 6.0, 13.486], [1.244, 4.29, 16.831], [2.527, 8.184, 19.284], [3.65, 4.608, 15.849], [4.594, 1.512, 19.418], [4.342, 8.712, 17.034], [8.597, 6.424, 15.208], [5.348, 8.228, 18.517], [6.274, 0.081, 19.425], [11.496, 3.114, 20.752], [2.65, 9.074, 16.387], [8.796, 2.491, 17.41]]}, "run_times": ["melt and quench of 2 cells with the learned potential PET-MAD, 64 runs (173 atoms): 2,105 to 6,368 s each on 4 vCPUs (AMD EPYC, Intel Xeon).", "r²SCAN relaxation, 128 runs (173 atoms): 142 to 796 s each on 16 vCPUs (AMD EPYC, Intel Xeon).", "HSE06 single point, 4 runs (173 atoms): 520 to 941 s each on 16 vCPUs (AMD EPYC, Intel Xeon)."]}